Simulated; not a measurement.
{"formula": "Sr2Al6O11", "space_group": "Pnnm", "property": "Bader charges", "method": {"name": "r²SCAN, with Bader's analysis of the density", "program": "our DFT code", "known_error": "In our tests on over 100 crystals, our DFT code's and VASP's mean charges of an element differed by 0.01 e in the median, and by about 0.3 e at most, in perchlorates, where our DFT code's match a calculation with all the electrons."}, "notes": ["A Bader charge is not an oxidation state: in a salt it's usually smaller, and in an alloy it also counts how the atoms share the space.", "Our own script averages the atoms' charges, and gives any maximum of the density on a bond between two like atoms of a non-metal or metalloid to those atoms.", "The remaining notes are on the crystal's structure and ground state.", "The gap in r²SCAN is typically 20 to 30% too narrow, by our tests."], "values": {"mean_charges_e": {"Sr": 1.66, "Al": 2.57, "O": -1.7}, "mean_basin_volumes_Å3": {"Sr": 17.4, "Al": 3.4, "O": 15.5}}, "structure": {"cell": {"a": 4.883, "b": 21.936, "c": 8.404}, "sites": [["Sr", "4g", 0.0394, 0.1545, 0], ["Sr", "4g", 0.3815, 0.6386, 0], ["Al", "2a", 0, 0, 0], ["Al", "2c", 0, 0.5, 0], ["Al", "4e", 0, 0, 0.3331], ["Al", "8h", 0.0086, 0.4256, 0.321], ["Al", "8h", 0.119, 0.286, 0.2054], ["O", "4g", 0.062, 0.2965, 0], ["O", "4g", 0.3294, 0.4551, 0], ["O", "4g", 0.3269, 0.0558, 0], ["O", "8h", 0.0035, 0.6537, 0.3186], ["O", "8h", 0.0248, 0.7843, 0.2629], ["O", "8h", 0.1503, 0.9513, 0.163], ["O", "8h", 0.1772, 0.5481, 0.1583]], "relaxed_in": "r²SCAN", "starting_structure": "a measured one from the Crystallography Open Database"}, "ground_state": {"method": "r²SCAN", "program": "our DFT code", "energy_above_hull_meV_per_atom": 0, "magnetic_order": "none"}, "run_times": {"this_property": ["Our DFT code, r²SCAN single point with Bader charges (76 atoms, 48 k-points): 28 s on 16 vCPUs (AMD EPYC)."]}}